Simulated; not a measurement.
{"formula": "Hf(HPO4)2·H2O", "space_group": "P2_1/c", "property": "lattice thermal conductivity", "of": {"temperature_K": 300}, "method": {"name": "the phonons' Boltzmann equation with three-phonon, four-phonon and isotope scattering, and wave-like tunnelling between branches, on forces from r²SCAN+rVV10", "program": "The DFT code, phono3py 4.13 and FourPhonon 1.3, with our own scripts for the force constants", "known_error": "In our tests near 300 K, some in PBEsol, crystals that were too anharmonic for this method or had imaginary modes came out at 0.3 to 4 times the measured value."}, "notes": ["The crystal is taken as perfectly ordered, and any mixing of its elements on one kind of site, as in a solid solution, would usually lower the conductivity, and greatly if their masses differ widely.", "Wavevectors q are in the reciprocal axes of the conventional cell.", "The values leave out spin–orbit coupling.", "The remaining notes are on the crystal's structure and ground state.", "The gap in r²SCAN+rVV10 is typically 20 to 30% too narrow, by our tests."], "caution": "Some of these results are doubtful; see the notes after them.", "structure": {"cell": {"a": 8.872, "b": 5.125, "c": 16.065, "beta": 111.76}, "sites": [["Hf", "4e", 0.2412, 0.2498, 0.4892], ["H", "4e", 0.16, 0.1012, 0.2437], ["H", "4e", 0.2073, 0.6189, 0.2508], ["H", "4e", 0.3251, 0.77, 0.3305], ["H", "4e", 0.4286, 0.7416, 0.7302], ["P", "4e", -0.0057, 0.7502, 0.3845], ["P", "4e", 0.4779, 0.757, 0.6074], ["O", "4e", 0.0476, 0.0296, 0.9112], ["O", "4e", 0.0933, 0.2416, 0.7207], ["O", "4e", 0.1243, 0.1554, 0.5737], ["O", "4e", 0.138, 0.5642, 0.9068], ["O", "4e", 0.2719, 0.722, 0.7658], ["O", "4e", 0.3336, 0.5785, 0.5622], ["O", "4e", 0.3704, 0.1668, 0.908], ["O", "4e", 0.437, 0.0377, 0.5737], ["O", "4e", 0.4769, 0.2459, 0.7893]], "relaxed_in": "r²SCAN+rVV10", "starting_structure": "a calculated one from the Materials Project"}, "values": {"conductivity_W_per_m_K": null}, "ground_state": {"method": "r²SCAN+rVV10", "program": "dft", "energy_above_hull_meV_per_atom": 0, "magnetic_order": "none"}, "notes_on_the_results": {"notes": ["The conductivity isn't settled, since the calculation gives its phonons a mean width of 24.2% of their frequencies, counting none as over 100%, which is too wide for the method, whose limit is 8%. That width may be the method's error, since the crystal has stiff bonds, with phonons up to 3727 cm⁻¹, and where such bonds swing, as in a molecular ion, this method can overstate four-phonon scattering. Without four-phonon scattering, whose calculated rates are unsure once they are so high, the mean width would be 3.5%. The fitted force constants give no imaginary phonon.", "Much of the heat would pass by tunnelling between modes, which this method overestimates in a crystal of weakly bound layers, chains or molecules. The solution itself came to 1.45 W/(m K), as a mean over directions. That and the figures below may be far off, and count as no values. In our tests, crystals that were too anharmonic mostly came out at 0.4 to 0.9 times their measured conductivities, but CuI at 4 times. The force constants were fitted to the forces in 70 randomly displaced supercells, with Born charges found by perturbation theory with r²SCAN.", "By direction, the solution came to 1.43 W/(m K) along a, 1.68 along b and 1.20 along c, and its principal values are 1.20, 1.47 and 1.68. The lowest lies 1° from c. The lowest isn't settled, since much of it is tunnelling between modes, which this method overestimates across weakly bound layers or chains.", "The heat capacity is 2.23 MJ/(m³ K). In displacements as large as classical thermal motion's, the cubic forces are 15% of the harmonic ones. The strongest bonds set that figure, which says little of a loosely held atom. Over all the modes, most of which carry little heat, the phonons' widths are on average 24.2% of their frequencies, and would be 3.5% without four-phonon scattering. Four-phonon collisions make 46% of the scattering of those that carry the heat.", "Half of the heat is carried by phonons below 45 cm⁻¹, and nine tenths below 86, in a spectrum that reaches 3727 and whose widest gap runs from 1642 to 3110. Half is carried by free paths of over 6.1 nm, in modes that hold 0.95% of the heat capacity. Half is carried by phonons that are faster than 2.2 km/s, and half by those that live longer than 2.7 ps. These medians follow whichever modes still carry the heat, so more scattering can raise them.", "By frequency, in steps of 20 cm⁻¹ from zero, the shares of the heat are 8, 31, 26, 23, 6 and 1%, with 5% above 120. By branch, counted from the lowest at each wavevector, the first 6 carry 17, 14, 17, 7, 8 and 6%, and the other 186 together 31%.", "These are the 8 modes with the largest shares of the heat on this mesh of 63 wavevectors, each with its number of equivalent wavevectors, its frequency, speed and lifetime, and their joint share: branch 3 at q = (0, 0, 1/3), ×2, 23 cm⁻¹, 3.0 km/s, 13 ps, 5.7%; branch 2 at q = (0, 0, 1/3), ×2, 20 cm⁻¹, 2.9 km/s, 12 ps, 4.8%; branch 1 at q = (0, 1/7, 0), ×2, 23 cm⁻¹, 2.4 km/s, 10 ps, 3.9%; branch 2 at q = (0, 1/7, 0), ×2, 33 cm⁻¹, 3.4 km/s, 4.5 ps, 3.3%; branch 1 at q = (0, 0, 1/3), ×2, 19 cm⁻¹, 2.5 km/s, 11 ps, 3.2%; branch 3 at q = (0, 1/7, 1/3), ×4, 36 cm⁻¹, 1.9 km/s, 8.8 ps, 3.2%; branch 1 at q = (0, 1/7, 1/3), ×4, 26 cm⁻¹, 2.0 km/s, 7.4 ps, 3.0%; branch 5 at q = (0, 1/7, 1/3), ×4, 46 cm⁻¹, 3.1 km/s, 2.9 ps, 2.9%. The modes nearest Γ also stand for the longer waves that the mesh misses, so their shares, and those of the lowest frequencies, depend on the mesh. The four-phonon rates are sampled at random, so the lifetime and share of a mode that is scattered mostly that way can be far off.", "It would be 41% higher without four-phonon scattering, the same with one isotope of each element, and the same by relaxation times. Tunnelling between modes gives 63% of it, or 0.91 W/(m K), which is left out of the shares of the heat above. Our own correction for the longest sound waves, which phono3py's mesh samples poorly, gives 6% of the conductivity. In grains of 100 nm, whose walls scatter every phonon, it is 1.39 W/(m K), or 96% as much. That includes 0.91 W/(m K) of tunnelling, which was calculated again with the walls' scattering added to the modes' widths. Of the heat in those grains, tunnelling aside, half is carried below 51 cm⁻¹ and nine tenths below 87, and the lowest three branches carry 45%. Tunnelling isn't calculated again for the mean values without four-phonon scattering and with one isotope of each element, but is held at 0.91 W/(m K).", "By the fitted force constants, the lowest optical mode at Γ is 40 cm⁻¹, moving the atoms mostly along b, with 51% of its kinetic energy on Hf, 33% on O and 16% on P; and the lowest mode of the waves that double the cell, at q = (0, 0, 1/2), is 27 cm⁻¹, moving the atoms mostly along b, with 48% of its kinetic energy on Hf, 36% on O and 16% on P. Under 40 cm⁻¹ the fit can be off by tens of cm⁻¹, and can hide a weak instability. A mode can be low because its atoms are heavy, so these shares needn't show which atom is held most loosely.", "At 300 K its phonons are strongly damped. Heat then also shifts their frequencies, which is left out, and can change the value by a third or more. The widths and the four-phonon share may be too high, and the conductivity too low, since the crystal has stiff bonds, with phonons up to 3727 cm⁻¹, and where such bonds swing, as in a molecular ion, this method can overstate four-phonon scattering. Hydrogen's zero-point motion is large, and its effect on the force constants is left out. In our test, r²SCAN gave LiH 1.5 times its measured conductivity, and NaH 3 times a pressed pellet's.", "A separate calculation of its harmonic spectrum, by frozen waves, found no imaginary mode at its own wavevectors."]}, "run_times": {"this_property": ["Drawing of randomly displaced supercells: 11 s on 4 vCPUs (AMD EPYC).", "r²SCAN+rVV10 single point, 74 runs: from 8 s (192 atoms, 2 k-points) to 2.4 min (192 atoms, 2×2×2 k-mesh) on 16 vCPUs, summing to 34 min.", "r²SCAN DFPT permittivity and Born charges with their ground state (64 atoms, 18 k-points, further k-points of its own for the field's response): 27 s on 16 vCPUs (AMD EPYC).", "phono3py and FourPhonon, phonon Boltzmann transport with three-phonon scattering and randomly sampled four-phonon processes, after a fit of force constants to given forces (64 atoms, 63 three-phonon q-points): 32 min on 32 vCPUs (AMD EPYC).", "Together these used 26 vCPU-hours."]}}